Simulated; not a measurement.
{"formula": "Sb", "space_group": "I4_1/amd", "property": "relaxed structure and formation energy", "method": {"name": "r²SCAN+rVV10", "program": "dft", "known_error": "On elements in our tests, it missed measured volumes by 1.5% on average. Its competing phases and elements may have used any of our builds. Put on one zero, their energies agreed within 0.13 meV per atom in nine of ten, but about one magnetic run in fifty ended in another state."}, "notes": ["A learned potential took the relaxation's first steps, and DFT finished it. No distortion of lower symmetry was looked for, except any that an order of spins or orbitals brings, so the crystal may be unstable against one.", "The values with spin–orbit coupling rest on a further run, with no atom moved. All the others leave it out.", "The hull is built from a list of measured and predicted phases of these elements, in the same method. Most of those were relaxed by a learned potential and then loosely by DFT, which in a few left the potential's cell as it was.", "The states at the Fermi level are averaged over about 0.1 eV.", "The formation energy is relative to rhombohedral Sb."], "structure": {"origin_choice": 2, "cell": {"a": 6.025, "c": 3.158}, "sites": [["Sb", "4a", 0, 0.75, 0.125]], "relaxed_in": "r²SCAN+rVV10", "before_relaxation": {"source": "a calculated one from the Alexandria database", "space_group": "I4_1/amd", "origin_choice": 2, "cell": {"a": 6.079, "c": 3.19}, "sites": [["Sb", "4a", 0, 0.75, 0.125]]}}, "values": {"formation_energy_eV_per_atom": 0.159, "energy_above_hull_meV_per_atom": 159, "cohesive_energy_eV_per_atom": 2.64, "band_gap_eV": 0.0, "states_at_fermi_level_per_eV_per_atom": 0.51, "unenhanced_sommerfeld_coefficient_mJ_per_K2_per_mol_of_atoms": 1.2, "density_g_per_cm3": 7.06, "volume_Å3_per_atom": 28.65, "magnetic_order": "none", "formation_energy_with_spin_orbit_eV_per_atom": 0.161, "band_gap_with_spin_orbit_eV": 0.0, "states_at_fermi_level_with_spin_orbit_per_eV_per_atom": 0.49, "dimensions_of_bonding": 3, "is_polar": false, "nearest_neighbours_Å": {"Sb–Sb": 3.11}, "neighbours": {"Sb": "6 Sb (4 at 3.11 and 2 at 3.16 Å)"}}, "measured": ["Measured on Sb (R-3m): Sommerfeld coefficient 0.112 mJ/(K²·mol of atoms) (low-temperature calorimetry).", "Measured on Sb (R-3m): Sommerfeld coefficient 0.11 mJ/(K²·mol of atoms) (low-temperature heat capacity).", "Measured on Sb (amorphous): band gap 0.1 eV.", "Measured on Sb (R-3m): cohesive energy 2.75 eV per atom (experimental).", "Measured on Sb (rhombohedral, R-3m): cohesive energy 2.75 eV per atom.", "Measured on Sb (R-3m): cohesive energy 262 kJ/mol, or 2.72 eV per atom (heat of atomization).", "Measured on Sb (α, R-3m): density 6.68 g/cm³.", "Measured on Sb (alpha (grey), rhombohedral, R-3m): density 6.68 g/cm³ (298 K).", "Measured on Sb (grey, R-3m): density 6.68 g/cm³ (293 K).", "Measured on Sb (amorphous, IV, explosive): formation enthalpy 2.54 kcal/mol (298 K, relative to crystalline Sb III).", "Measured on Sb (amorphous, IV explosive): formation enthalpy 2.54 kcal/mol (298 K).", "Measured on Sb (R-3m): volume 29.99 Å³/atom (78 K, diffraction).", "Measured on Sb (R-3m): volume 30.20 Å³/atom (diffraction).", "Measured on Sb (R-3m): volume 29.96 Å³/atom (4 K, diffraction)."], "notes_on_the_results": {"notes": ["Another structure of this formula, a measured one (COD 9009655) in space group R-3m, whose strongest bonds, judged by their lengths, form layers, lies 159 meV per atom below the crystal. That structure has a formation energy of 0.001 eV per atom and 31.2 Å³ per atom, and is listed with 2 atoms in its primitive cell. On its own mesh of k-points, that structure's gap is zero in r²SCAN+rVV10.", "No moments survive from a start with parallel spins."]}, "run_times": {"relaxation_and_ground_state": ["The learned potential PET-MAD, first guess at the structure, which DFT may not use (2 atoms): 14 s on 4 vCPUs (AMD EPYC).", "r²SCAN+rVV10 single point (2 atoms, 160 k-points, spin-polarised): 8 s on 4 vCPUs (Intel Xeon).", "r²SCAN+rVV10 relaxation (2 atoms, 2,048 k-points, 4 steps): 12 s on 4 vCPUs (Intel Xeon).", "r²SCAN+rVV10 relaxation (2 atoms, 3,993 k-points, 4 steps): 4 s on 16 vCPUs (AMD EPYC).", "r²SCAN+rVV10 single point with band energies (2 atoms, 1,029 k-points, bands at 376 k-points): 15 s on 4 vCPUs (Intel Xeon).", "r²SCAN+rVV10 single point with density of states (2 atoms, 2,880 k-points): 15 s on 4 vCPUs (Intel Xeon).", "r²SCAN+rVV10+SOC single point with density of states (2 atoms, 2,880 k-points): 12 s on 16 vCPUs (Intel Xeon).", "Together these used 8.5 vCPU-minutes."]}}